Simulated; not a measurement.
{"formula": "BaZnMnTe3", "space_group": "Cmcm", "property": "band gap", "method": {"name": "HSE06, without phonons or spin–orbit coupling, but for the values that name the coupling", "program": "dft", "known_error": "In our tests on eight chalcogenides of divalent manganese, HSE06 missed the measured gap by 0.3 eV on average, and was about 1 eV too narrow in the one oxide."}, "notes": ["That is with the moments along c, and is only an estimate, since a magnet's band edges may be other states in the two methods.", "Coordinates of k are in the reciprocal axes of the conventional cell.", "The remaining notes are on the crystal's structure and ground state.", "r²SCAN+rVV10 can choose the wrong magnetic order, or give one to a crystal that really has none."], "values": {"band_gap_eV": 1.68, "gap_type": "direct", "valence_top_at": "zone-boundary point k = (0, 1, 0)", "conduction_bottom_at": "zone-boundary point k = (0, 1, 0)", "least_direct_gap_eV": 1.68, "band_gap_with_spin_orbit_eV": 1.61}, "structure": {"cell": {"a": 4.37, "b": 14.767, "c": 11.131}, "sites": [["Ba", "4c", 0, 0.2441, 0.25], ["Zn", "4c", 0, 0.5339, 0.25], ["Mn", "4a", 0, 0, 0], ["Te", "4c", 0, 0.9296, 0.25], ["Te", "8f", 0, 0.3691, 0.5526]], "relaxed_in": "r²SCAN+rVV10", "starting_structure": "a calculated one from the Open Quantum Materials Database"}, "ground_state": {"method": "r²SCAN+rVV10", "program": "dft", "energy_above_hull_meV_per_atom": 59, "band_gap_eV": 1.17, "band_gap_with_spin_orbit_eV": 1.09, "magnetic_order": "antiferromagnetic"}, "notes_on_the_results": {"notes": ["The gap with spin–orbit coupling is HSE06's, less the 0.07 eV that the coupling takes from the gap in r²SCAN+rVV10 on this structure."]}, "run_times": {"this_property": ["HSE06 single point with band energies (12 atoms, 24 k-points, bands at 1 k-point, spin-polarised): 5.1 min on 16 vCPUs (AMD EPYC)."]}}